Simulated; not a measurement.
{"formula": "Nd(HCO2)3", "space_group": "R3m", "property": "band gap", "method": {"name": "HSE06, without phonons or spin–orbit coupling", "program": "our DFT code"}, "notes": ["Real 4f levels can lie within the gap, and absorb light below it.", "Coordinates of k are in the reciprocal axes of the conventional cell.", "The remaining notes are on the crystal's structure and ground state.", "Nd is calculated as trivalent, with its 4f electrons held in the core, so their moment and levels are left out. Its PAW file is pslibrary's, regenerated with an added f projector that was set by agreement with VASP."], "structure": {"cell": {"a": 10.588, "c": 4.082}, "sites": [["Nd", "3a", 0, 0, 0], ["H", "9b", 0.1613, 0.8387, 0.4634], ["C", "9b", 0.1802, 0.8198, 0.2082], ["O", "9b", 0.1339, 0.8661, 0.983], ["O", "9b", 0.2485, 0.7515, 0.1628]], "relaxed_in": "r²SCAN", "starting_structure": "a measured one from the Crystallography Open Database"}, "values": {"band_gap_eV": 6.04, "gap_type": "direct", "valence_top_at": "zone-boundary point k = (0, 1, 0.5)", "conduction_bottom_at": "zone-boundary point k = (0, 1, 0.5)", "least_direct_gap_eV": 6.04}, "ground_state": {"method": "r²SCAN", "program": "our DFT code", "energy_above_hull_meV_per_atom": 122, "band_gap_eV": 4.73, "magnetic_order_without_4f_moments": "none"}, "notes_on_the_results": {"notes": ["The valence bands are as high at the zone-boundary point k = (0.5, 0, 0.5), to within 0.01 eV."], "on_the_method": {"known_error": "In our tests on 19 crystals other than halides to which it gave over 6 eV, HSE06 missed the measured gap, mostly an edge of absorption, by 0.65 eV on average, and was usually too narrow."}}, "run_times": {"this_property": ["Our DFT code, HSE06 single point with band energies (13 atoms, 45 k-points, bands at 2 k-points): 24 s on 16 vCPUs (AMD EPYC)."]}}